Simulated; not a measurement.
{"formula": "UOs4P12", "space_group": "Im-3", "property": "Bader charges", "method": {"name": "r²SCAN, with Bader's analysis of the density", "program": "our DFT code", "known_error": "In our tests on over 100 crystals, our DFT code's and VASP's mean charges of an element differed by 0.01 e in the median, and by about 0.3 e at most, in perchlorates, where our DFT code's match a calculation with all the electrons."}, "notes": ["A Bader charge is not an oxidation state: in a salt it's usually smaller, and in an alloy it also counts how the atoms share the space.", "Our own script averages the atoms' charges, and gives any maximum of the density on a bond between two like atoms of a non-metal or metalloid to those atoms.", "Electrons between the atoms, as in an electride, count as an atom's unless the density has a maximum there.", "The values leave out spin–orbit coupling.", "The remaining notes are on the crystal's structure and ground state.", "A partly filled 5f shell has several states in r²SCAN, and a calculation can end in one that is up to 0.1 eV per atom above the lowest, with another gap and another ranking of the magnetic orders. In our tests, r²SCAN's volumes for metals with moments on uranium ran from 4% too small to 7% too large.", "DFT can miss strong correlation in the 5f bands of uranium, so the real states at the Fermi level may be quite different.", "r²SCAN can give a metal moments that are too large, or that the real one lacks, and can choose the wrong order."], "caution": "The crystal's structure or ground state is in some doubt; see the notes after the results.", "structure": {"cell": {"a": 8.083}, "sites": [["U", "2a", 0, 0, 0], ["Os", "8c", 0.25, 0.25, 0.25], ["P", "24g", 0, 0.143, 0.3544]], "relaxed_in": "r²SCAN", "starting_structure": "a calculated one from the Alexandria database"}, "values": {"mean_charges_e": {"U": 1.85, "Os": 0.03, "P": -0.16}, "mean_basin_volumes_Å3": {"U": 19.4, "Os": 16.2, "P": 15.0}}, "ground_state": {"method": "r²SCAN", "program": "our DFT code", "energy_above_hull_meV_per_atom": 0, "magnetic_order": "ferromagnetic", "kind_of_order_is_decided_in_this_method": false}, "notes_on_the_results": {"notes": ["The remaining notes are on the crystal's structure and ground state.", "The ground state's moments on uranium are the spins alone, without the orbital moments that spin–orbit coupling brings. The real moments on uranium, and their order, may be quite different, and in many such metals they vanish.", "The ground state's bands, in r²SCAN, touch or overlap only slightly, and that functional can close a real gap.", "Spin–orbit coupling takes the ground state's density of states at the Fermi level from 0.04 to 0.00 per eV per atom."]}, "run_times": {"this_property": ["Our DFT code, r²SCAN single point with Bader charges (34 atoms, 180 k-points, spin-polarised): 9.4 min on 16 vCPUs (Intel Xeon)."]}}